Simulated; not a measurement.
{"formula": "CaLa4Y5", "space_group": "C2/m", "property": "a calculation that gave no result", "of": {"calculation": "a calculation of field gradients", "settings": {"element": "La", "spin_orbit": false}}, "method": {"name": "a calculation of field gradients, for the crystal as relaxed in r²SCAN", "program": "dft"}, "notes": ["The remaining notes are on the crystal's structure and ground state.", "r²SCAN can give a metal moments that are too large, or that the real one lacks, and can choose the wrong order."], "structure": {"cell": {"a": 19.224, "b": 3.717, "c": 10.484, "beta": 106.23}, "sites": [["Ca", "2a", 0, 0, 0], ["La", "4i", 0.2009, 0, 0.6052], ["La", "4i", 0.3986, 0, 0.2032], ["Y", "2c", 0, 0, 0.5], ["Y", "4i", 0.2001, 0, 0.098], ["Y", "4i", 0.3964, 0, 0.6886]], "relaxed_in": "r²SCAN", "starting_structure": "a calculated one from the Alexandria database"}, "ground_state": {"method": "r²SCAN", "program": "dft", "energy_above_hull_meV_per_atom": 50, "magnetic_order": "antiferromagnetic"}, "notes_on_the_results": {"notes": ["The electrons settled in another state when they were calculated again."]}, "run_times": {"this_calculation": ["r²SCAN single point with electric field gradients, 3 runs (20 atoms, spin-polarised): from 4.4 min (120 k-points) to 21 min (270 k-points) on 16 vCPUs (AMD EPYC), summing to 33 min."]}}